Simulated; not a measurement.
{"conductor": "NiAl (CsCl type)", "boundary": "Σ5 (210)[001] symmetric tilt boundary", "disorientation_deg": 36.9, "guest": "H as an interstitial", "series": ["The resistance that guests add to the Σ5 (210)[001] symmetric tilt boundary of NiAl (CsCl type)", "The resistance that H adds to conductors' grain boundaries"], "method": "Landauer transmission at zero bias between two semi-infinite perfect crystals, from plane-wave PAW DFT in our DFT code, in r²SCAN, PBEsol and LAK (the meta-GGA of Lebeda, Aschebrock and Kümmel), all on one structure. The junction's potential comes from a slab of 79 atoms, with about 15 Å or more of each crystal, k-points that span 38 Å or more, a Gaussian smearing of 0.1 eV and no search for lower electronic states. Each crystal's potential comes from a bulk run of its own. The plane waves fade out smoothly around 510 eV in r²SCAN, 480 eV in PBEsol and 570 eV in LAK. The conductance per area, G, is averaged over the electrons' energies at 300 K, with the atoms at rest, and is summed over 1,178 inequivalent k-points in r²SCAN, which the program refined. With G₁ and G₂ the perfect crystals' ballistic conductances, the specific resistance is 1/G − (1/G₁ + 1/G₂)/2, a formula that takes the arriving electrons' directions to be randomised. 1 fΩ m² is 10⁻¹⁵ Ω m². Those sizes and methods are of the cell with 5.45 guests per nm². The clean boundary has the same cutoffs, in its own repeat.", "structure_found_by": "The clean boundary is flat, ordered and at 0 K. 932 trials on interatomic potentials, ranked by the learned potential PET-MAD, proposed its forms, at the crystal's own composition. r²SCAN relaxed the best in a periodic bicrystal, whose boundaries are about 14 Å apart, and this is the lowest that ended soundly, or the simplest that ties with it. It was then set between two perfect crystals at r²SCAN's lattice, which were held at the offset of that bicrystal's grains, and r²SCAN relaxed the 21 Å between them again, in a slab with about 7 Å or more of each. At 1.36 guests per nm², a learned potential proposed the guest's sites, r²SCAN relaxed 6 of them, and the lowest sound one was taken. Each denser cell starts from that site in a smaller repeat, with no new search, so it needn't be the lowest form at its coverage, and whether it would form wasn't calculated. Every cell was relaxed as a bicrystal with guests at one of its two boundaries, whose grains could part and slide, and then between perfect crystals as the clean one was. The guests are an ordered array, and not a random one. The dilute guest had no moment over 0.1 μB, so no cell has spin.", "tests": "On 15 ordered grain boundaries in 11 conductors, 25 Å of each crystal in the slab changed the resistance by at most 0.5%. Relaxing a region about 10 Å thicker around each of those boundaries changed its resistance by at most 2%. As a second code, SIESTA with TBtrans repeated 200 of our smaller ordered boundaries in PBEsol, on the same structures and by the same formula. Of those, 95 had a guest, and 183 were drawn at random. It gave no result on 2 more. Our DFT code's whole resistance differed from SIESTA's by a median 1.3%, and by at most 20%. In seven null tests, in which the guest was the host's own atom in a shaken supercell, the resistance came within 1.5% of the clean boundary's, and our margin for a real change is twice that. Without the refined run, what the guests add in the main method moved by a median 0.2% of the clean boundary's resistance, and by at most 3%, in 51 cells of 19 cases. A null test at copper's coherent twin was then 3.6% off, so without that run the margin is 7% at a boundary that reflects under a tenth.", "lab_check": "We found no usable measurement of what a known amount of an impurity adds to a boundary's resistance. On elemental metals' clean boundaries this method missed its lab check, as in earlier studies, since real polycrystals resisted up to several times as much.", "the_dilute_site": {"about": "In r²SCAN, PBEsol and RPBE, on r²SCAN's structures, scaled to each method's lattice, at a fixed length and at 0 K. A negative energy favours the boundary over the guest's lowest such site in the bulk. In 20 tests, twice the area moved such an energy by about 0.04 eV on average (3 to 6% of the mean size), and by 0.2 eV at most. The lab check above isn't of these energies.", "sort": "an added atom", "distance_from_the_boundary's_plane_A": 0.04, "segregation_energy_eV": {"r²SCAN": -0.69, "PBEsol": -0.66, "RPBE": -0.62}}, "by_coverage": [{"guests_per_nm2": 1.36, "guests'_spacing_along_their_rows_and_between_those_A": [8.6, 8.6], "doubts": ["Some of these results are doubtful; see the notes after them."], "results": {"r²SCAN": {"specific_resistance_fOhm_m2": 0.836, "conductance_per_fOhm_m2": 0.55, "perfect_crystal's_ballistic_conductance_per_fOhm_m2": 1.02, "percent_of_channels_reflected": 46.0, "program's_estimate_of_the_k_sum's_error_in_the_conductance_percent": 0.7}, "PBEsol": {"specific_resistance_fOhm_m2": 0.8, "conductance_per_fOhm_m2": 0.5627, "perfect_crystal's_ballistic_conductance_per_fOhm_m2": 1.02, "percent_of_channels_reflected": 45.0, "program's_estimate_of_the_k_sum's_error_in_the_conductance_percent": 0.7}, "LAK": {"specific_resistance_fOhm_m2": 0.871, "conductance_per_fOhm_m2": 0.5385, "perfect_crystal's_ballistic_conductance_per_fOhm_m2": 1.01, "percent_of_channels_reflected": 46.9, "program's_estimate_of_the_k_sum's_error_in_the_conductance_percent": 0.7}}, "clean_boundary's_specific_resistance_fOhm_m2": {"r²SCAN": 0.817, "PBEsol": 0.783, "LAK": 0.851}, "added_resistance_fOhm_m2": {"r²SCAN": 0.019, "PBEsol": 0.017, "LAK": 0.02}, "added_as_percent_of_the_clean": {"r²SCAN": 2, "PBEsol": 2, "LAK": 2}, "agreement": "The change is within our margin of 3% in every method.", "in_r²SCAN": {"guest's_neighbours_within_1.25_times_its_shortest_bonds_A": {"Ni": [1.61, 1.66, 1.66]}, "widening_over_the_clean_boundary_A": 0.03, "grains'_slide_from_the_start_A": 0.02, "largest_change_in_a_distance_under_3.5_A_from_the_start_A": 0.01, "guest's_Bader_charge_e": -0.31}, "notes_on_the_results": {"doubts": ["In r²SCAN and PBEsol and LAK this cell or the clean one lacks the second, refined self-consistent run, so their difference is less sure."]}}, {"guests_per_nm2": 2.73, "guests'_spacing_along_their_rows_and_between_those_A": [5.7, 6.4], "doubts": ["Some of these results are doubtful; see the notes after them."], "results": {"r²SCAN": {"specific_resistance_fOhm_m2": 0.86, "conductance_per_fOhm_m2": 0.543, "perfect_crystal's_ballistic_conductance_per_fOhm_m2": 1.02, "percent_of_channels_reflected": 46.7, "program's_estimate_of_the_k_sum's_error_in_the_conductance_percent": 0.7}, "PBEsol": {"specific_resistance_fOhm_m2": 0.825, "conductance_per_fOhm_m2": 0.5547, "perfect_crystal's_ballistic_conductance_per_fOhm_m2": 1.02, "percent_of_channels_reflected": 45.7, "program's_estimate_of_the_k_sum's_error_in_the_conductance_percent": 0.7}, "LAK": {"specific_resistance_fOhm_m2": 0.897, "conductance_per_fOhm_m2": 0.5313, "perfect_crystal's_ballistic_conductance_per_fOhm_m2": 1.02, "percent_of_channels_reflected": 47.7, "program's_estimate_of_the_k_sum's_error_in_the_conductance_percent": 0.6}}, "clean_boundary's_specific_resistance_fOhm_m2": {"r²SCAN": 0.817, "PBEsol": 0.783, "LAK": 0.851}, "added_resistance_fOhm_m2": {"r²SCAN": 0.043, "PBEsol": 0.042, "LAK": 0.046}, "added_as_percent_of_the_clean": {"r²SCAN": 5, "PBEsol": 5, "LAK": 5}, "agreement": "All 3 methods with a value have it raise the resistance, by 5%.", "in_r²SCAN": {"guest's_neighbours_within_1.25_times_its_shortest_bonds_A": {"Ni": [1.61, 1.66, 1.66]}, "widening_over_the_clean_boundary_A": 0.05, "grains'_slide_from_the_start_A": 0.06, "largest_change_in_a_distance_under_3.5_A_from_the_start_A": 0.08, "guest's_Bader_charge_e": -0.31}, "notes_on_the_results": {"doubts": ["In r²SCAN and PBEsol and LAK this cell or the clean one lacks the second, refined self-consistent run, so their difference is less sure."]}}, {"guests_per_nm2": 5.45, "guests'_spacing_along_their_rows_and_between_those_A": [2.9, 6.4], "doubts": ["Some of these results are doubtful; see the notes after them."], "results": {"r²SCAN": {"specific_resistance_fOhm_m2": 0.943, "conductance_per_fOhm_m2": 0.5193, "perfect_crystal's_ballistic_conductance_per_fOhm_m2": 1.02, "percent_of_channels_reflected": 49.0, "program's_estimate_of_the_k_sum's_error_in_the_conductance_percent": 0.8}, "PBEsol": {"specific_resistance_fOhm_m2": 0.9, "conductance_per_fOhm_m2": 0.5323, "perfect_crystal's_ballistic_conductance_per_fOhm_m2": 1.02, "percent_of_channels_reflected": 47.9, "program's_estimate_of_the_k_sum's_error_in_the_conductance_percent": 0.7}, "LAK": {"specific_resistance_fOhm_m2": 0.983, "conductance_per_fOhm_m2": 0.5078, "perfect_crystal's_ballistic_conductance_per_fOhm_m2": 1.01, "percent_of_channels_reflected": 49.9, "program's_estimate_of_the_k_sum's_error_in_the_conductance_percent": 0.7}}, "clean_boundary's_specific_resistance_fOhm_m2": {"r²SCAN": 0.817, "PBEsol": 0.783, "LAK": 0.851}, "added_resistance_fOhm_m2": {"r²SCAN": 0.126, "PBEsol": 0.117, "LAK": 0.132}, "added_as_percent_of_the_clean": {"r²SCAN": 15, "PBEsol": 15, "LAK": 16}, "agreement": "All 3 methods with a value have it raise the resistance, by 15% to 16%.", "in_r²SCAN": {"guest's_neighbours_within_1.25_times_its_shortest_bonds_A": {"Ni": [1.6, 1.67, 1.67]}, "widening_over_the_clean_boundary_A": 0.1, "grains'_slide_from_the_start_A": 0.14, "largest_change_in_a_distance_under_3.5_A_from_the_start_A": 0.14, "guest's_Bader_charge_e": -0.3}, "notes_on_the_results": {"doubts": ["In r²SCAN and PBEsol and LAK this cell or the clean one lacks the second, refined self-consistent run, so their difference is less sure."]}}], "the_boundary": {"about": "In r²SCAN, for the clean boundary in the periodic bicrystal. A bond joins unlike atoms within 3.1 Å. An atom is disturbed if its neighbours lie, as a root mean square, over a tenth of the shortest bond from their places in either grain.", "lattice_constants_A": [2.864, 2.864, 2.864], "energy_J_m2": 1.189, "excess_volume_A3_per_A2": 0.34, "repeat's_area_A2": 18.3, "the_boundary's_plane_is": "no mirror or glide plane", "disturbed_atoms_per_nm2": 43.6, "net_bonds_missing_per_nm2": 27.3, "shortest_distances_A": {"bicrystal": {"Al–Al": 2.8, "Al–Ni": 2.37, "Ni–Ni": 2.48}, "bulk": {"Al–Al": 2.86, "Al–Ni": 2.48, "Ni–Ni": 2.86}}}, "structure_at_5.45_guests_per_nm2": {"guest's_place_among_the_atoms_between_counted_from_0": 16, "repeat_in_the_plane_A": [[2.8638, 0.0, 0.0], [0.0, 6.4036, 0.0]], "lower_crystal": {"fills_the_heights_below_A": 4.272, "vectors_A": [[2.8638, 0.0, 0.0], [0.0, 6.4036, 0.0], [0.0, -2.5614, 1.2807]], "atoms_A": [["Ni", -0.717, 4.898, 5.233], ["Al", 0.715, 4.258, 7.154]]}, "atoms_between_A": [["Al", 0.715, 2.977, 4.592], ["Ni", 2.146, 4.897, 5.226], ["Al", 0.715, 0.411, 5.884], ["Ni", 2.146, 2.336, 6.5], ["Al", 0.715, 4.264, 7.156], ["Ni", 2.146, 6.184, 7.822], ["Al", 0.715, 1.709, 8.426], ["Ni", 2.146, 3.636, 9.081], ["Al", 0.715, 5.538, 9.743], ["Ni", 2.146, 1.072, 10.348], ["Al", 0.715, 2.991, 10.982], ["Ni", 2.147, 4.879, 11.709], ["Al", 0.715, 0.409, 12.253], ["Ni", 2.147, 2.314, 12.831], ["Al", 0.715, 4.134, 13.663], ["Ni", 2.146, 6.106, 14.109], ["H", 0.715, 0.449, 14.547], ["Al", 2.146, 2.144, 15.265], ["Ni", 0.715, 0.326, 16.138], ["Al", 2.146, 4.771, 16.409], ["Ni", 0.715, 2.883, 17.151], ["Al", 2.146, 0.978, 17.921], ["Ni", 0.715, 5.401, 18.422], ["Al", 2.146, 3.529, 19.092], ["Ni", 0.715, 1.643, 19.795], ["Al", 2.147, 6.096, 20.378], ["Ni", 0.715, 4.196, 21.002], ["Al", 2.147, 2.272, 21.696], ["Ni", 0.715, 0.331, 22.306], ["Al", 2.147, 4.816, 22.95], ["Ni", 0.715, 2.895, 23.616], ["Al", 2.147, 0.971, 24.233], ["Ni", 0.715, 5.457, 24.884]], "upper_crystal": {"fills_the_heights_above_A": 25.201, "vectors_A": [[-2.8638, 0.0, 0.0], [0.0, -6.4036, 0.0], [0.0, 2.5614, 1.2807]], "atoms_A": [["Ni", 3.578, 1.616, 19.757], ["Al", 2.147, 2.256, 21.679]]}}, "run_times": ["r²SCAN relaxation between two leads, in our DFT code (54 atoms): 8 s on one H200.", "r²SCAN relaxation of a bicrystal and its third vector, in our DFT code, 4 runs (88 to 177 atoms): 31 to 130 s each on 32 vCPUs (AMD EPYC, AMD EPYC 9755, Intel Xeon).", "r²SCAN relaxation between two leads, in our DFT code, 3 runs (55 to 217 atoms): 44 to 528 s each on 32 vCPUs (AMD EPYC, Intel Xeon).", "r²SCAN transmission in our DFT code, 2 runs (157 to 313 atoms): 147 to 330 s each on one H100.", "PBEsol transmission in our DFT code, 2 runs (157 to 313 atoms): 132 to 313 s each on one H100.", "LAK transmission in our DFT code, 3 runs (78 to 313 atoms): 55 to 677 s each on one H100.", "r²SCAN transmission in our DFT code, 2 runs (78 to 79 atoms): 405 to 631 s each on 32 vCPUs (AMD EPYC, Intel Xeon).", "PBEsol transmission in our DFT code, 2 runs (78 to 79 atoms): 218 to 711 s each on 32 vCPUs (AMD EPYC, Intel Xeon).", "r²SCAN relaxation of a bicrystal and its third vector, in our DFT code, 2 runs (44 to 45 atoms): 21 to 75 s each on 16 vCPUs (AMD EPYC, Intel Xeon 6975P-C).", "LAK transmission in our DFT code (79 atoms): 669 s on 32 vCPUs (AMD EPYC)."]}